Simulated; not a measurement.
{"material": "amorphous SiO₂/largely crystalline HfO₂ with an oxide layer of 50% Ba and 50% Pa", "family": "dipole layers between amorphous silica and largely crystalline hafnia", "design": {"dopant": "Ba", "codopant": "Pa", "share": 50}, "added_cations_1e14_per_cm2": {"Ba": 3.63, "Pa": 3.63}, "method": "Learned potentials made this structure. NEP89 quenched the two films, and PET-MAD relaxed them, and then, with every mass set to 25 u, melted the middle of the stack at 5000 K, held it at 3200 K for 4.5 ps, cooled it to 1400 K in 9 ps and then to 100 K, and relaxed it. r²SCAN at 500 eV (PAW, Γ point, dipole correction) then relaxed it for up to 12 steps, towards 0.12 eV/Å. Atoms tagged 0 stayed where the potentials put them, and those tagged 2 moved as one body. The undoped stacks' and crystalline oxides' values were calculated beforehand in the DFT code, with the same PAW files. A threshold shift is the vacuum step of a blank, which is the same stack with a layer of HfO₂, less this stack's.", "check_against_measurements": "This method missed its check: for six elements, differences between mean shifts were 0.32 V off, where 0.25 was allowed and predicting no change gives 0.44. That supports a large change's direction, and not its size. The other quantities are unchecked. No measured shift was compared for Ba. No measured shift was compared for Pa.", "limits": "There is no silicon channel, gate metal or fixed charge, and the layer was put at the interface by hand. The potentials have no explicit long-range electrostatics. PET-MAD's energies favour large dipoles more than r²SCAN's do, so it probably exaggerates differences between layers. The slab's free faces can set its gap. The melt's height is fixed by an assumed volume for each oxide, which the added thickness mostly repeats.", "note": "This is one small glass. Its step scatters from glass to glass by 0.6 to 1.2 V, depending on the layer, so only the mean of many is a prediction. A state's shares are as the DFT code divides it among the atoms, and another division would give other shares.", "zero_of_the_shifts": "The blank only adds HfO₂ to HfO₂, which should shift nothing, yet its vacuum step lies 0.26 ± 0.05 V from that of the stack with no layer, for an unknown cause. So the zero of these shifts is unsure by about that much, and those from the blank were mostly more negative than the measured ones.", "threshold_shift_of_all_cells_V": {"mean": -0.665, "standard_error": 0.073, "cells": 128, "mean_from_the_stack_with_no_layer": -0.401}, "r2SCAN": {"vacuum_step_hafnia_less_silica_eV": -0.832, "slab_gap_eV": 2.93, "highest_filled_state_shares": {"Si": 0.0, "O": 0.94, "Hf": 0.05, "Pa": 0.0, "Ba": 0.0}, "lowest_empty_state_shares": {"Si": 0.0, "O": 0.15, "Hf": 0.04, "Pa": 0.81, "Ba": 0.0}, "threshold_shift_V": -1.251, "largest_force_left_eV_per_angstrom": 0.076, "dopants": {"Ba": {"effective_coordination_number": 5.82, "oxygen_bond_angstrom": 2.732, "share_of_its_oxygens_on_Si": 0.29, "share_of_its_oxygens_on_Hf": 0.62}, "Pa": {"effective_coordination_number": 5.18, "oxygen_bond_angstrom": 2.166, "share_of_its_oxygens_on_Si": 0.19, "share_of_its_oxygens_on_Hf": 0.67}}, "Si_O_Si_bridges": 43, "oxygens_on_one_Si": 10, "O_O_bonds": 0}, "structure_from_the_learned_potentials": {"cell_angstrom": [10.5, 10.5, 30.0], "elements": "Si Si Si O O Si O Si O O O O O Si O Si O Si O O O Si O O Si O O O O O Si Si Si O Si Si O Si O O O O Si O Si O O O O O Si Si O O O Si Si O O O Si O O Si O O O O O O O O Hf O O O Hf O O O O O O O O O O O Hf Hf O O O O Hf O Hf Hf Hf Hf Hf O O O O Hf O Hf O Hf Hf O O O O Hf O O Hf O Hf Hf Hf O O Hf Hf O Hf Hf O O O O Hf O O O O O O O O O Pa O O O Ba O O O Ba O Pa Pa Ba O O Ba O O O O O Pa", "tags": "1000001001111010101000100000111111001100000110100011111111101111011010001222122122122221111112211121212112121222112111222112211122122121112212211111111111111111111111", "positions_angstrom": [[4.441, 6.104, 12.086], [4.351, 6.326, 8.936], [2.448, 8.462, 8.087], [2.838, 4.144, 6.247], [7.627, 9.33, 5.389], [5.653, 1.527, 7.836], [5.158, 0.743, 9.163], [7.677, 0.293, 6.084], [6.146, 0.677, 6.517], [2.075, 2.047, 12.593], [9.044, 5.85, 12.55], [4.054, 6.18, 10.498], [5.401, 7.458, 12.278], [7.079, 5.138, 6.189], [9.145, 1.195, 16.604], [1.261, 4.443, 6.497], [1.654, 3.466, 10.492], [0.442, 7.311, 6.438], [4.249, 9.538, 11.018], [1.574, 8.473, 6.704], [0.241, 3.421, 5.696], [9.214, 2.897, 6.012], [6.94, 3.105, 11.01], [8.537, 1.519, 5.353], [8.112, 7.9, 6.019], [5.745, 7.101, 8.778], [7.882, 7.853, 7.64], [10.353, 6.924, 7.888], [9.797, 4.793, 10.163], [3.772, 8.898, 13.598], [0.447, 7.241, 9.389], [9.037, 0.732, 15.042], [9.051, 6.028, 10.976], [1.441, 6.074, 9.95], [7.291, 6.694, 8.629], [4.309, 4.074, 6.926], [1.304, 0.73, 16.519], [6.7, 0.902, 13.23], [3.362, 9.729, 8.435], [4.557, 2.524, 7.238], [8.149, 4.062, 5.628], [8.451, 0.153, 7.501], [8.473, 1.536, 8.37], [9.909, 7.427, 10.613], [3.864, 0.003, 9.76], [7.405, 5.312, 7.781], [1.382, 8.54, 9.324], [3.285, 7.091, 8.001], [7.002, 2.208, 8.44], [9.685, 7.836, 5.585], [4.88, 8.972, 12.424], [8.313, 2.216, 11.242], [7.714, 6.381, 10.148], [3.123, 6.068, 12.948], [0.09, 7.782, 16.708], [3.166, 9.764, 14.844], [5.585, 3.301, 11.884], [8.969, 1.539, 9.91], [1.6, 9.823, 14.381], [4.376, 4.826, 8.36], [2.663, 2.374, 11.145], [5.446, 4.824, 12.395], [5.759, 2.246, 13.156], [0.847, 4.58, 9.689], [0.984, 4.418, 8.116], [4.197, 2.922, 11.143], [2.712, 1.036, 10.221], [9.368, 2.627, 7.61], [0.955, 9.976, 18.802], [7.318, 6.586, 5.455], [1.026, 5.926, 5.859], [5.529, 4.662, 6.0], [5.391, 9.956, 20.48], [3.647, 6.385, 22.825], [6.134, 1.138, 24.584], [3.647, 9.884, 22.826], [6.799, 2.781, 20.503], [6.177, 6.385, 22.627], [0.93, 6.381, 22.648], [3.436, 6.801, 18.149], [6.133, 4.636, 24.581], [3.335, 1.131, 24.644], [6.692, 8.977, 16.28], [8.574, 8.132, 24.647], [0.889, 4.631, 24.604], [6.134, 8.141, 24.577], [8.904, 2.878, 22.832], [10.089, 1.53, 14.131], [1.63, 9.593, 20.616], [8.788, 9.669, 20.257], [5.816, 6.532, 19.006], [10.326, 4.504, 21.048], [7.167, 0.5, 20.115], [6.176, 9.892, 22.623], [2.186, 6.382, 24.227], [10.354, 8.389, 20.991], [4.027, 6.487, 20.092], [0.032, 2.734, 20.109], [10.021, 1.13, 23.127], [1.637, 1.468, 14.454], [7.427, 9.883, 24.212], [4.786, 8.122, 21.045], [0.931, 9.883, 22.646], [5.692, 9.344, 18.6], [2.306, 5.054, 19.882], [2.186, 2.88, 24.227], [1.448, 3.372, 15.014], [10.018, 4.629, 23.13], [2.272, 7.706, 20.478], [7.427, 6.382, 24.214], [2.186, 9.882, 24.228], [8.903, 9.88, 22.83], [7.426, 4.645, 20.708], [4.831, 1.369, 21.018], [6.178, 2.881, 22.624], [0.732, 6.288, 20.529], [4.851, 0.942, 17.234], [8.552, 2.618, 19.412], [7.426, 2.879, 24.213], [3.334, 8.132, 24.644], [4.765, 4.634, 23.108], [8.774, 3.384, 17.406], [7.782, 6.165, 19.57], [0.931, 2.876, 22.645], [3.649, 2.883, 22.828], [10.399, 9.63, 16.992], [3.557, 3.248, 19.98], [5.52, 6.207, 15.908], [4.764, 8.136, 23.106], [4.766, 1.134, 23.107], [1.975, 1.912, 20.03], [0.89, 8.133, 24.604], [8.573, 4.629, 24.645], [0.366, 5.874, 14.499], [10.02, 8.132, 23.129], [4.554, 4.72, 21.012], [10.055, 0.859, 20.954], [3.415, 10.116, 19.696], [0.89, 1.134, 24.604], [8.576, 1.128, 24.646], [8.986, 4.013, 15.418], [8.904, 6.382, 22.835], [3.333, 4.634, 24.642], [7.675, 8.11, 20.411], [6.887, 0.308, 17.392], [3.564, 0.852, 14.878], [9.332, 3.073, 12.128], [3.457, 9.091, 16.28], [8.412, 6.952, 15.421], [5.42, 3.092, 19.192], [9.831, 6.433, 19.231], [3.162, 2.972, 17.957], [1.327, 5.534, 17.055], [7.842, 0.927, 12.108], [10.29, 4.098, 13.768], [5.095, 7.686, 17.149], [1.26, 7.682, 12.9], [8.011, 5.181, 17.77], [9.34, 9.652, 15.158], [5.046, 3.551, 16.099], [8.766, 9.671, 18.256], [7.433, 0.953, 14.679], [0.154, 3.35, 18.201], [5.968, 9.998, 13.002], [7.008, 2.388, 17.1], [2.838, 0.836, 17.921]]}, "structure_after_r2SCAN": {"cell_angstrom": [10.5, 10.5, 30.0], "elements": "Si Si Si O O Si O Si O O O O O Si O Si O Si O O O Si O O Si O O O O O Si Si Si O Si Si O Si O O O O Si O Si O O O O O Si Si O O O Si Si O O O Si O O Si O O O O O O O O Hf O O O Hf O O O O O O O O O O O Hf Hf O O O O Hf O Hf Hf Hf Hf Hf O O O O Hf O Hf O Hf Hf O O O O Hf O O Hf O Hf Hf Hf O O Hf Hf O Hf Hf O O O O Hf O O O O O O O O O Pa O O O Ba O O O Ba O Pa Pa Ba O O Ba O O O O O Pa", "tags": "1000001001111010101000100000111111001100000110100011111111101111011010001222122122122221111112211121212112121222112111222112211122122121112212211111111111111111111111", "positions_angstrom": [[4.416, 6.108, 12.08], [4.351, 6.326, 8.936], [2.448, 8.462, 8.087], [2.838, 4.144, 6.247], [7.627, 9.33, 5.389], [5.653, 1.527, 7.836], [5.15, 0.746, 9.163], [7.677, 0.293, 6.084], [6.146, 0.677, 6.517], [1.981, 1.984, 12.583], [9.032, 5.797, 12.525], [4.037, 6.194, 10.492], [5.359, 7.467, 12.295], [7.079, 5.138, 6.189], [8.984, 1.127, 16.657], [1.261, 4.443, 6.497], [1.604, 3.43, 10.488], [0.442, 7.311, 6.438], [4.225, 9.535, 11.015], [1.574, 8.473, 6.704], [0.241, 3.421, 5.696], [9.214, 2.897, 6.012], [6.865, 3.056, 11.003], [8.537, 1.519, 5.353], [8.112, 7.9, 6.019], [5.745, 7.101, 8.778], [7.882, 7.853, 7.64], [10.353, 6.924, 7.888], [9.773, 4.774, 10.13], [3.662, 8.874, 13.587], [0.448, 7.224, 9.393], [8.9, 0.688, 15.088], [9.033, 5.996, 10.954], [1.425, 6.048, 9.968], [7.291, 6.694, 8.629], [4.309, 4.074, 6.926], [1.15, 0.636, 16.494], [6.606, 0.894, 13.255], [3.362, 9.729, 8.435], [4.557, 2.524, 7.238], [8.149, 4.062, 5.628], [8.451, 0.153, 7.501], [8.473, 1.536, 8.37], [9.894, 7.394, 10.603], [3.853, 0.005, 9.76], [7.405, 5.312, 7.781], [1.384, 8.52, 9.326], [3.285, 7.091, 8.001], [7.002, 2.208, 8.44], [9.685, 7.836, 5.585], [4.8, 8.966, 12.439], [8.238, 2.171, 11.247], [7.696, 6.371, 10.146], [3.094, 6.083, 12.933], [-0.056, 7.698, 16.726], [3.002, 9.713, 14.82], [5.526, 3.294, 11.897], [8.924, 1.502, 9.922], [1.454, 9.779, 14.3], [4.376, 4.826, 8.36], [2.604, 2.344, 11.159], [5.432, 4.834, 12.362], [5.696, 2.247, 13.167], [0.828, 4.559, 9.688], [0.984, 4.418, 8.116], [4.123, 2.922, 11.185], [2.689, 1.024, 10.214], [9.368, 2.627, 7.61], [0.818, 9.897, 18.77], [7.318, 6.586, 5.455], [1.026, 5.926, 5.859], [5.529, 4.662, 6.0], [5.18, 9.835, 20.452], [3.404, 6.295, 22.81], [5.891, 1.049, 24.569], [3.404, 9.795, 22.811], [6.551, 2.69, 20.495], [5.934, 6.296, 22.612], [0.686, 6.291, 22.633], [3.236, 6.637, 18.093], [5.89, 4.546, 24.566], [3.092, 1.041, 24.63], [6.442, 8.9, 16.26], [8.331, 8.043, 24.632], [0.646, 4.542, 24.589], [5.891, 8.052, 24.562], [8.661, 2.788, 22.817], [9.94, 1.506, 14.179], [1.411, 9.516, 20.62], [8.566, 9.567, 20.254], [5.576, 6.456, 18.992], [10.083, 4.432, 21.044], [6.937, 0.389, 19.977], [5.933, 9.802, 22.608], [1.943, 6.292, 24.212], [10.134, 8.311, 20.965], [3.778, 6.397, 20.073], [-0.184, 2.641, 20.156], [9.778, 1.04, 23.112], [1.51, 1.423, 14.44], [7.184, 9.793, 24.197], [4.544, 8.027, 21.027], [0.688, 9.793, 22.631], [5.48, 9.199, 18.567], [2.061, 4.96, 19.866], [1.943, 2.791, 24.212], [1.294, 3.317, 15.0], [9.776, 4.54, 23.115], [2.031, 7.622, 20.44], [7.184, 6.293, 24.199], [1.943, 9.792, 24.213], [8.66, 9.791, 22.815], [7.165, 4.546, 20.74], [4.648, 1.281, 20.993], [5.936, 2.791, 22.609], [0.48, 6.208, 20.514], [4.675, 0.83, 17.31], [8.356, 2.534, 19.49], [7.184, 2.789, 24.198], [3.091, 8.042, 24.628], [4.522, 4.545, 23.093], [8.59, 3.275, 17.472], [7.515, 6.066, 19.615], [0.688, 2.786, 22.63], [3.406, 2.794, 22.813], [10.242, 9.536, 17.007], [3.298, 3.17, 20.0], [5.495, 6.166, 15.933], [4.521, 8.046, 23.091], [4.523, 1.045, 23.092], [1.772, 1.773, 20.049], [0.647, 8.044, 24.589], [8.33, 4.539, 24.63], [0.19, 5.798, 14.56], [9.777, 8.043, 23.114], [4.289, 4.647, 21.014], [9.844, 0.732, 20.94], [3.217, 10.009, 19.702], [0.647, 1.044, 24.589], [8.333, 1.039, 24.631], [8.815, 3.943, 15.497], [8.661, 6.292, 22.82], [3.09, 4.544, 24.627], [7.412, 8.044, 20.436], [6.719, 0.181, 17.413], [3.404, 0.793, 14.906], [9.268, 3.039, 12.107], [3.22, 9.026, 16.268], [8.215, 6.867, 15.466], [5.171, 3.086, 19.196], [9.545, 6.357, 19.254], [2.898, 2.843, 17.987], [1.153, 5.373, 17.065], [7.758, 0.895, 12.134], [10.095, 4.046, 13.835], [4.872, 7.612, 17.129], [1.131, 7.595, 12.933], [7.736, 5.031, 17.836], [9.183, 9.602, 15.179], [4.94, 3.622, 16.512], [8.6, 9.543, 18.256], [7.304, 0.92, 14.724], [-0.052, 3.293, 18.271], [5.861, 9.999, 13.051], [6.843, 2.24, 17.246], [2.653, 0.71, 17.93]]}, "run_times": ["melt and quench of 2 cells with the learned potential PET-MAD, 64 runs (166 atoms): 2,533 to 7,048 s each on 4 vCPUs (AMD EPYC, Intel Xeon).", "r²SCAN relaxation, 128 runs (166 atoms): 292 to 1,799 s each on 16 vCPUs (AMD EPYC, Intel Xeon).", "HSE06 single point, 4 runs (166 atoms): 450 to 884 s each on 16 vCPUs (AMD EPYC, Intel Xeon)."]}